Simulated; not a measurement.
{"material": "amorphous Hf₆₄Ba₃₆ oxide", "family": "amorphous high-κ oxides", "design": {"base": "Hf", "second": "Ba", "second_percent": 36, "third": null, "third_percent": 0, "fourth": null, "fourth_percent": 0, "nitrogen": 0}, "nominal_atomic_percent": {"Ba": 13.64, "Hf": 24.24, "O": 62.12}, "method": "The learned potential PET-MAD-S 1.6 cooled 6 melts of about 99 atoms (starting temperature 4400 to 4500 K) at 98 to 99 K/ps, with its pressure corrected to DFT's, to 45% of their starting temperature, and then to 300 K in a few ps. r²SCAN+rVV10 then relaxed each glass's atoms and volume at 0 K. Springs kept the hot anions from pairing. So fast a quench leaves more disorder than a real glass has, and the composition may really crystallise or unmix. VASP then calculated the cells in r²SCAN+rVV10 at one k-point, without spin. A cell counts as relaxed if no force is over 0.15 eV/Å. A learned potential proposes how the ions follow a strain or a field, and directions in which it slides are pinned. That can leave one cell's modulus a fifth too high. The moduli are Voigt's averages, an upper bound. Neighbours are counted within 1.32 times the cation's usual distance to its three nearest anions, and their means are over the cations. The mean bond length averages each kind of bond's median. The formation energy is from the elements' crystals and molecules, whose runs had their own cutoff and k-meshes, with no correction. The electrons' responses are plain r²SCAN's. The spectrum is of independent electrons on a finer mesh, with the empty bands raised by HSE06's shift. Tauc's line is fitted where α is 30,000 to 200,000 per cm, and no gap is given where it ends well below the cells' lowest transitions. The index is at 633 nm, from ε∞ in a finite field, with that spectrum's dispersion.", "check_against_measurements": {"summary": "Against measurements on dense films and bulk glasses of oxides and oxynitrides, this method's mean error, and its root-mean-square error in a change, were: density 1% low and 5% (45 cases); Young's modulus 18% low and 21% (29 cases); index 1% high and 3% (34 cases); dielectric constant κ 3% low and 37% (76 cases); Tauc gap 13% low and 23% (31 cases, and 1 with no value). Over amorphous materials of all sorts, they were 1% high and 2% for 50 bond lengths, and 1% high and 13% for 53 coordination numbers. No formation energy or thermal conductivity was compared.", "properties": {"density": {"bar": "met", "least_change_taken_as_resolved": "12%"}, "Young's modulus": {"bar": "missed, with an error in a change of 21% (23% among films), against a bar of 11% and 64% for predicting no change", "least_change_taken_as_resolved": "26%"}, "refractive index": {"bar": "missed, with an error in a change of 4.1% among films, against a bar of 3.5% and 19% for predicting no change", "least_change_taken_as_resolved": "7%"}, "dielectric constant κ": {"bar": "missed, with an error in a change of 37% (45% among films), against a bar of 15% and 90% for predicting no change", "least_change_taken_as_resolved": "57%"}, "Tauc gap": {"bar": "missed, with an error in a change of 23%, against a bar of 9% and 39% for predicting no change", "least_change_taken_as_resolved": "26%"}, "mean bond length": {"bar": "missed, with an error in a change of 2.7% among films, against a bar of 2% and 22% for predicting no change", "least_change_taken_as_resolved": "4%"}, "mean coordination number": {"bar": "missed, with an error in a change of 13% (15% among films), against a bar of 10% and 69% for predicting no change", "least_change_taken_as_resolved": "17%"}}}, "density_g_per_cm3": {"mean": 7.695, "standard_error": 0.065, "cells": 6}, "youngs_modulus_gpa": {"mean": 89.048, "standard_error": 3.068, "cells": 6}, "refractive_index": {"mean": 1.973, "standard_error": 0.005, "cells": 4}, "static_dielectric_constant": {"mean": 17.468, "standard_error": 0.391, "cells": 4}, "tauc_gap_ev": {"mean": 5.331, "standard_error": 0.03, "cells": 4}, "mean_coordination": {"mean": 6.48, "standard_error": 0.044, "cells": 6}, "mean_bond_length_angstrom": {"mean": 2.367, "standard_error": 0.006, "cells": 6}, "formation_energy_ev_per_atom": {"mean": -3.586, "standard_error": 0.007, "cells": 6}, "reuss_lower_bound_on_youngs_modulus_gpa": 82.384, "neighbours": {"Ba": {"O": {"number": 7.556, "median_distance_angstrom": 2.767}}, "Hf": {"O": {"number": 5.875, "median_distance_angstrom": 2.078}}, "O": {"Ba": {"number": 1.659, "median_distance_angstrom": 2.767}, "Hf": {"number": 2.293, "median_distance_angstrom": 2.078}}}, "spectrum": {"note": "Near and below the gap it includes the defect states that so fast a quench leaves.", "photon_energy_ev": [4.3, 4.8, 5.3, 5.8, 6.3, 6.8, 7.3, 7.8, 8.3], "epsilon_2": [0.0, 0.002, 0.038, 0.277, 0.96, 2.133, 3.417, 4.333, 4.721]}, "notes_on_the_results": {"remarks": ["HSE06's highest filled and lowest empty levels at Γ, which may be a defect's, lie 4.98, 4.99, 4.64, 4.94 eV apart in the cells. It puts the six levels on each side of the gap 1.05 eV further apart, on average, than r²SCAN does.", "Tauc's line is fitted to the cells' mean r²SCAN spectrum of independent electrons, raised by that much, where α is 30,000 to 200,000 cm⁻¹. α first reaches 10,000 cm⁻¹ at 5.45 eV and 100,000 cm⁻¹ at 6.25 eV.", "The cells' own indices are 1.967, 1.975, 1.986, 1.963, and those cells' mean density is 7.750 g/cm³."]}, "run_times": ["melt and quench on the learned potential PET-MAD-S 1.6 (with VASP's single points, to correct its pressure), 6 runs (98 to 100 atoms): 4,716 to 22,320 s each on 4 vCPUs (AMD EPYC, Intel Xeon).", "r²SCAN+rVV10 relaxation in VASP, 6 runs (98 to 100 atoms): 403 to 3,380 s each on 16 vCPUs (AMD EPYC, Intel Xeon).", "r²SCAN response to a field in VASP, 4 runs (98 to 100 atoms): 1,047 to 2,475 s each on 16 vCPUs (AMD EPYC, Intel Xeon).", "r²SCAN+rVV10 force constants in VASP, 4 runs (98 to 100 atoms): 639 to 1,291 s each on 16 vCPUs (AMD EPYC).", "r²SCAN+rVV10 elastic constants in VASP, 6 runs (98 to 100 atoms): 1,415 to 2,770 s each on 16 vCPUs (AMD EPYC).", "HSE06 levels in VASP, 4 runs (98 to 100 atoms): 310 to 458 s each on 16 vCPUs (AMD EPYC).", "r²SCAN optical spectrum in VASP, 4 runs (98 to 100 atoms): 1,003 to 2,356 s each on 16 vCPUs (AMD EPYC, Intel Xeon)."]}